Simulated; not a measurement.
{"formula": "BiCrTiO6", "space_group": "P4_2nm", "property": "relaxed structure and formation energy", "method": {"name": "r²SCAN+U (U = 1 eV on Cr and 1.4 eV on Ti)", "program": "dft", "known_error": "On oxides and halides with a U in our tests, it missed measured formation enthalpies by 0.03 eV per atom and volumes by 1% on average. Its competing phases and elements may have used one too. Put on one zero, their energies agreed within 0.13 meV per atom in nine of ten, but about one magnetic run in fifty ended in another state."}, "notes": ["A learned potential took the relaxation's first steps, and DFT finished it. No distortion of lower symmetry was looked for, except any that an order of spins or orbitals brings, so the crystal may be unstable against one.", "The values with spin–orbit coupling rest on a further run, with no atom moved and the spins started along c. All the others leave it out. In our tests on four compounds of Pb, formation energies lay 0.12 eV per atom below measured enthalpies on average without the coupling, and 0.03 below with it.", "The hull is built from a list of measured and predicted phases of these elements, in the same method. Most of those were relaxed by a learned potential and then loosely by DFT, which in a few left the potential's cell as it was.", "The energies of the metals with a U, and of O₂, F₂ and Cl₂, each have a shift that is fitted to measured formation enthalpies.", "A label such as O1 counts that element's sites, in the structure's order.", "The formation energy is relative to rhombohedral Bi, Cr's fitted energy, Ti's fitted energy and O₂'s fitted energy.", "Our list of phases has no other structure of this formula, so none was compared.", "In our tests on oxides, the gap in r²SCAN with a U missed measured ones by 0.5 eV on average, and was about as often too wide as too narrow.", "r²SCAN+U can choose the wrong magnetic order, or give one to a crystal that really has none."], "structure": {"cell": {"a": 4.688, "c": 9.299}, "sites": [["Bi", "2a", 0, 0, 0], ["Cr", "2a", 0, 0, 0.3331], ["Ti", "2a", 0, 0, 0.6646], ["O", "4c", 0.1829, 0.1829, 0.5024], ["O", "4c", 0.1995, 0.1995, 0.8241], ["O", "4c", 0.2002, 0.2002, 0.1754]], "relaxed_in": "r²SCAN+U (U = 1 eV on Cr and 1.4 eV on Ti)", "before_relaxation": {"source": "a calculated one from the Alexandria database", "space_group": "P4_2nm", "cell": {"a": 4.766, "c": 9.42}, "sites": [["Bi", "2a", 0, 0, 0], ["Cr", "2a", 0, 0, 0.333], ["Ti", "2a", 0, 0, 0.6636], ["O", "4c", 0.1814, 0.1814, 0.5039], ["O", "4c", 0.1984, 0.1984, 0.8225], ["O", "4c", 0.2016, 0.2016, 0.1753]]}}, "values": {"formation_energy_eV_per_atom": -2.137, "energy_above_hull_meV_per_atom": 96, "band_gap_eV": 0.84, "gap_is_direct": true, "least_direct_gap_eV": 0.84, "density_g_per_cm3": 6.58, "volume_Å3_per_atom": 11.35, "magnetic_order": "antiferromagnetic", "kind_of_order_is_decided_in_this_method": true, "net_moment_μB_per_formula_unit": 0.0, "formation_energy_with_spin_orbit_eV_per_atom": -2.084, "band_gap_with_spin_orbit_eV": 0.87, "dimensions_of_bonding": 3, "is_polar": true, "nearest_neighbours_Å": {"Ti–O": 1.94, "Cr–O": 1.98, "Bi–O": 2.1}, "neighbours": {"Bi": "6 O at 2.10 Å [BiO₆ octahedron, angles 78 to 102°]", "Cr": "6 O (2 at 1.98 and 4 at 1.99 Å) [CrO₆ octahedron, angles 75 to 100°]", "Ti": "6 O (2 at 1.94 and 4 at 1.99 Å) [TiO₆ octahedron, angles 78 to 99°]", "O1": "1 Ti at 1.94 Å, 1 Cr at 1.99 Å and 1 Bi at 2.10 Å", "O2": "1 Ti at 1.99 Å, 1 Cr at 1.99 Å and 1 Bi at 2.10 Å", "O3": "1 Cr at 1.98 Å, 1 Ti at 1.99 Å and 1 Bi at 2.10 Å"}, "shortest_distances_of_other_pairs_Å": {"Cr–Ti": 3.08, "Bi–Cr": 3.1, "Bi–Ti": 3.12}, "lowest_mixture_of_other_formulas": [{"formula": "Bi6Cr2O15", "space_group": "Ccc2", "share_of_atoms": 0.383, "formation_energy_eV_per_atom": -1.566, "structure_is_from": "the Materials Project"}, {"formula": "TiO2", "space_group": "I4_1/amd", "share_of_atoms": 0.333, "formation_energy_eV_per_atom": -3.301, "structure_is_from": "the Materials Project"}, {"formula": "CrO2", "space_group": "P4_2/mnm", "share_of_atoms": 0.167, "formation_energy_eV_per_atom": -2.077, "structure_is_from": "the Materials Project"}, {"formula": "Bi2Cr4O15", "space_group": "P-1", "share_of_atoms": 0.117, "formation_energy_eV_per_atom": -1.592}], "energy_above_that_mixture_meV_per_atom": 96}, "notes_on_the_results": {"notes": ["Through its 6 O, Bi shares edges with 1 Cr and 1 Ti, and corners with 4 Cr and 4 Ti. Through its 6 O, Cr shares edges with 1 Bi and 1 Ti, and corners with 4 Bi and 4 Ti. Through its 6 O, Ti shares edges with 1 Bi and 1 Cr, and corners with 4 Bi and 4 Cr.", "The TiO₂ in the mixture lies 8 meV per atom below its usual form, which is in space group P4_2/mnm (COD 9001681).", "Occupations of the d shells' natural orbitals, out of 1 for each spin, with U = 1 eV on Cr and 1.4 eV on Ti: Cr, majority 0.97 × 2, 0.95, 0.31, 0.30 and minority 0.24, 0.23, 0.10, 0.09, 0.06; Ti, majority 0.30, 0.28, 0.19, 0.18, 0.11 and minority 0.29, 0.28, 0.17 × 2, 0.11.", "The band gap is direct, at M.", "Spin–orbit coupling changes the gap by at most a third, and on average narrows the direct gaps by under a third of the least one, so the bands are taken not to be inverted by it."]}, "run_times": {"relaxation_and_ground_state": ["The learned potential PET-OMat, first guess at the structure, which DFT may not use (18 atoms): 9 s on 4 vCPUs (Intel Xeon).", "r²SCAN+U single point, 9 runs (18 atoms): from 14 s (100 k-points, light settings) to 44 s (192 k-points, spin-polarised) on 4 vCPUs (AMD EPYC), summing to 3.9 min.", "r²SCAN+U single point, 7 runs (spin-polarised): from 18 s (18 atoms, 256 k-points) to 47 s (36 atoms, 64 k-points, light settings) on 16 vCPUs (AMD EPYC), summing to 3.1 min.", "r²SCAN+U search for the lowest filling of the orbitals (18 atoms, 18 k-points, spin-polarised, light settings): 30 s on 4 vCPUs (AMD EPYC).", "r²SCAN+U relaxation, 2 runs (18 atoms, 100 k-points, spin-polarised): 27 s (5 steps) and 33 s (6 steps) on 16 vCPUs (AMD EPYC).", "r²SCAN+U single point with band energies, 2 runs (18 atoms, 192 k-points, spin-polarised): 21 s (bands at 4 k-points) and 47 s (bands at 103 k-points) on 16 vCPUs (AMD EPYC).", "r²SCAN+U single point with band energies (18 atoms, 64 k-points, bands at 9 k-points, spin-polarised): 34 s on 4 vCPUs (AMD EPYC).", "r²SCAN+U+SOC single point with band energies, 2 runs (18 atoms, 64 k-points): 84 s (bands at 9 k-points) and 7.1 min (with a search for the band edges over many further k-points) on 16 vCPUs (AMD EPYC).", "Together these used 4.0 vCPU-hours."]}}